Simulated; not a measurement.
{"formula": "Cu2HfAl", "space_group": "Fm-3m", "property": "relaxed structure and formation energy", "method": {"name": "r²SCAN", "program": "dft", "known_error": "On alloys and other crystals with few anions or none in our tests, it missed measured formation enthalpies by 0.05 eV per atom and volumes by 1.5% on average."}, "notes": ["A learned potential took the relaxation's first steps, and DFT finished it. No distortion of lower symmetry was looked for, except any that an order of spins or orbitals brings, so the crystal may be unstable against one.", "The values with spin–orbit coupling rest on a further run, with no atom moved. All the others leave it out.", "The hull is built from a list of measured and predicted phases of these elements, in the same method. Most of those were relaxed by a learned potential and then loosely by DFT, which in a few left the potential's cell as it was.", "In our tests the cohesive energies of 22 transition metals missed by 0.4 eV per atom on average, and a compound carries its elements' errors in proportion.", "The states at the Fermi level are averaged over about 0.1 eV.", "The formation energy is relative to fcc Cu, hcp Hf and fcc Al.", "Our list of phases has no other structure of this formula, so none was compared."], "structure": {"cell": {"a": 6.16}, "sites": [["Cu", "8c", 0.25, 0.25, 0.25], ["Hf", "4a", 0, 0, 0], ["Al", "4b", 0.5, 0.5, 0.5]], "relaxed_in": "r²SCAN", "before_relaxation": {"source": "a calculated one from the Materials Project", "space_group": "Fm-3m", "cell": {"a": 6.15}, "sites": [["Cu", "8c", 0.25, 0.25, 0.25], ["Hf", "4a", 0, 0, 0], ["Al", "4b", 0.5, 0.5, 0.5]]}}, "values": {"formation_energy_eV_per_atom": -0.359, "energy_above_hull_meV_per_atom": 14, "cohesive_energy_eV_per_atom": 4.79, "band_gap_eV": 0.0, "states_at_fermi_level_per_eV_per_atom": 0.28, "unenhanced_sommerfeld_coefficient_mJ_per_K2_per_mol_of_atoms": 0.67, "density_g_per_cm3": 9.45, "volume_Å3_per_atom": 14.61, "magnetic_order": "none", "formation_energy_with_spin_orbit_eV_per_atom": -0.357, "band_gap_with_spin_orbit_eV": 0.0, "states_at_fermi_level_with_spin_orbit_per_eV_per_atom": 0.29, "dimensions_of_bonding": 3, "is_polar": false, "nearest_neighbours_Å": {"Cu–Al": 2.67, "Cu–Hf": 2.67}, "neighbours": {"Cu": "4 Al at 2.67 Å, 4 Hf at 2.67 Å and 6 Cu at 3.08 Å", "Hf": "8 Cu at 2.67 Å and 6 Al at 3.08 Å", "Al": "8 Cu at 2.67 Å and 6 Hf at 3.08 Å"}, "lowest_mixture_of_other_formulas": [{"formula": "Hf6Cu16Al7", "space_group": "Fm-3m", "share_of_atoms": 0.695, "formation_energy_eV_per_atom": -0.364, "structure_is_by_analogy": true}, {"formula": "HfCuAl", "space_group": "P-62m", "share_of_atoms": 0.247, "formation_energy_eV_per_atom": -0.441, "structure_is_from": "Alexandria"}, {"formula": "Hf7Cu10", "space_group": "Cmce", "share_of_atoms": 0.058, "formation_energy_eV_per_atom": -0.19, "structure_is_from": "the Materials Project"}], "energy_above_that_mixture_meV_per_atom": 14}, "notes_on_the_results": {"notes": ["The relaxed crystal is itself among the listed phases, one from the Materials Project, and the Materials Project or the COD lists a sample in its space group.", "No lower state came from starting with parallel spins."]}, "run_times": {"relaxation_and_ground_state": ["r²SCAN single point, 4 runs (4 atoms): from 2 s (8×8×8 k-mesh, light settings) to 5 s (6×6×6 k-mesh, spin-polarised) on 4 vCPUs (AMD EPYC), summing to 15 s.", "r²SCAN relaxation, 2 runs (4 atoms, 4 steps): 8 s (9×9×9 k-mesh) and 14 s (15×15×15 k-mesh) on 4 vCPUs (AMD EPYC).", "r²SCAN single point with band energies (4 atoms, 9×9×9 k-mesh, bands at 132 k-points): 4 s on 4 vCPUs (AMD EPYC).", "r²SCAN single point with density of states (4 atoms, 13×13×13 k-mesh): 5 s on 4 vCPUs (AMD EPYC).", "r²SCAN+SOC single point with density of states (4 atoms, 13×13×13 k-mesh): 13 s on 16 vCPUs (AMD EPYC).", "Together these used 6.5 vCPU-minutes."]}}